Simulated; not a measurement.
{"formula": "LiYb(CN2)2", "space_group": "Pbcn", "property": "band gap and magnetic moments under pressure", "method": {"name": "r²SCAN, from cells of slightly less and more volume with the shape and atoms relaxed, at 0 K", "program": "dft", "known_error": "In our tests of r²SCAN on nine mostly stiff crystals without moments, the gap's dE/d ln V was on average 1.0 eV from the measured one and its dE/dP 7 meV per GPa, though a soft crystal's error per GPa can be many times that, and those tests say nothing of a magnet's slopes."}, "notes": ["The slopes leave out spin–orbit coupling, which can change them.", "The remaining notes are on the crystal's structure and ground state.", "r²SCAN binds trivalent Yb too weakly, by about 0.6 eV for each Yb atom beyond its usual error, and divalent YbCl₂ by 0.4, in our tests against measurement. It also puts Yb's filled 4f levels too high, which narrows the gap of a compound of divalent Yb or closes it.", "Beside the open 4f shell of trivalent Ce, Eu or Yb, the gap in r²SCAN usually opens at the 4f levels, and was 4 to 8 times too narrow in our tests on five oxides.", "r²SCAN can choose the wrong magnetic order, or give one to a crystal that really has none."], "caution": "Some of these results are doubtful; see the notes after them.", "structure": {"cell": {"a": 9.807, "b": 6.863, "c": 5.988}, "sites": [["Li", "4c", 0, 0.108, 0.25], ["Yb", "4c", 0, 0.6376, 0.25], ["C", "8d", 0.2478, 0.1142, 0.5792], ["N", "8d", 0.1241, 0.1205, 0.5845], ["N", "8d", 0.1265, 0.3929, 0.0739]], "relaxed_in": "r²SCAN", "starting_structure": "a calculated one from the Materials Project"}, "values": {"gap_slope_with_pressure_meV_per_GPa": 3.2, "gap_slope_with_log_volume_eV": -0.13, "least_direct_gap_slope_with_log_volume_eV": -0.13, "log_moment_slope_with_log_volume": 0.0, "hydrostatic_bulk_modulus_GPa": 42.4}, "ground_state": {"method": "r²SCAN", "program": "dft", "energy_above_hull_meV_per_atom": 0, "band_gap_eV": 0.21, "band_gap_with_spin_orbit_eV": 0.2, "magnetic_order": "ferromagnetic", "kind_of_order_is_decided_in_this_method": false}, "notes_on_the_results": {"notes": ["With 1% less and more volume (steps of 0.01 in ln V), and the shape and atoms relaxed, in the same magnetic order, the pressure changes by +0.44 and −0.40 GPa, which is a bulk modulus of 42.4 GPa. Each 1% of volume changes a by 0.06%, b by 0.58% and c by 0.36%.", "The r²SCAN gap changes by +1 meV when squeezed and by −2 meV when stretched, so dE/d ln V is −0.13 eV and dE/dP is 3.2 meV per GPa.", "The gap stays direct, so the least direct gap has nearly the same slope.", "The integral of the spin density's size, which is 0.13 μB per atom, changes by 0.00% when squeezed and by −0.01% when stretched, so d ln m/d ln V is 0.00. The net moment doesn't change.", "Its elastic constants didn't settle whether the structure is mechanically stable, and these results are for it with its symmetry kept.", "A slope of under 1 eV in the volume is within the method's error, so even its sign is unsure.", "The remaining notes are on the crystal's structure and ground state.", "Learned potentials relaxed some other structures of this formula and put them higher, and DFT didn't calculate them, so one may still be lower.", "The magnetic order is undecided, since the lowest states are too close to rank with confidence.", "The gap depends on the order: in r²SCAN and on the same k-points, another state, with opposed spins and no net moment, has a gap that is 0.09 eV wider.", "A distortion to a lower symmetry shifts atoms by up to 0.07 Å, which is averaged out in the structure that is given."]}, "run_times": {"this_property": ["r²SCAN relaxation in a fixed cell, with its SCF unconverged, 6 runs (64 atoms, 48 k-points, spin-polarised): 16 to 19 min each on 16 vCPUs (AMD EPYC), summing to 1.7 h.", "r²SCAN relaxation in a fixed cell, 6 runs (64 atoms, 48 k-points, spin-polarised): from 61 min (7 steps) to 1.8 h (14 steps) on 32 vCPUs (AMD EPYC), summing to 7.5 h.", "r²SCAN relaxation in a fixed cell (64 atoms, 48 k-points, spin-polarised, 2 steps): 20 min on 16 vCPUs (AMD EPYC).", "r²SCAN single point, 3 runs (32 atoms, 96 k-points, spin-polarised): 39 to 47 s each on 16 vCPUs (AMD EPYC), summing to 2.1 min.", "r²SCAN single point with band energies, 3 runs (32 atoms, 96 k-points, spin-polarised): from 87 s (bands at 115 k-points) to 1.7 min (bands at 123 k-points) on 16 vCPUs (AMD EPYC), summing to 4.7 min.", "Together these used 275 vCPU-hours."]}}